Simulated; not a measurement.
{"formula": "CoSi3P3", "space_group": "P2_1", "property": "infrared spectrum", "method": {"name": "r²SCAN, from the harmonic vibrations at Γ and the Born charges", "program": "dft", "known_error": "In our tests of r²SCAN on 200 measured infrared and Raman lines of 41 crystals, half of the frequencies were within 1.6% and nine in ten within 7%, soft ones worst, but no intensity was compared with a measurement."}, "notes": ["By symmetry, the optical modes are 41A + 40B, seen in both Raman and infrared spectra.", "Only a few kinds of bond are examined in naming a mode's motion, so it may also stretch others.", "The lines are at their harmonic, transverse frequencies. Stability away from Γ wasn't calculated. Intensities are areas, averaged over directions and for a mole of the formula as it's written. A relative one has the largest as 100. Brackets give the direction of the field that is absorbed. Only the main shares of the kinetic energy are given.", "The remaining notes are on the crystal's structure and ground state.", "The gap in r²SCAN is typically 20 to 30% too narrow, by our tests."], "values": {"infrared_active_lines": 81, "strongest_line_cm-1": 471, "its_intensity_km_per_mol": 256, "total_intensity_km_per_mol": 2744, "highest_polar_longitudinal_frequency_cm-1": 521, "lines": [{"frequency_cm-1": 118, "symmetry": "A (∥ b)", "relative_intensity": 0, "raman_active": true, "kinetic_energy": "P 43%, Si 41%, Co 16%"}, {"frequency_cm-1": 122, "symmetry": "B (⊥ b)", "relative_intensity": 0, "raman_active": true, "kinetic_energy": "P 39%, Si 37%, Co 23%"}, {"frequency_cm-1": 131, "symmetry": "A (∥ b)", "relative_intensity": 0, "raman_active": true, "kinetic_energy": "P 38%, Si 38%, Co 24%"}, {"frequency_cm-1": 133, "symmetry": "B (⊥ b)", "relative_intensity": 1, "raman_active": true, "kinetic_energy": "Si 37%, P 36%, Co 27%"}, {"frequency_cm-1": 158, "symmetry": "A (∥ b)", "relative_intensity": 0, "raman_active": true, "kinetic_energy": "P 42%, Si 39%, Co 19%"}, {"frequency_cm-1": 159, "symmetry": "A (∥ b)", "relative_intensity": 0, "raman_active": true, "kinetic_energy": "P 41%, Si 38%, Co 21%"}, {"frequency_cm-1": 162, "symmetry": "B (⊥ b)", "relative_intensity": 1, "raman_active": true, "kinetic_energy": "P 46%, Si 43%"}, {"frequency_cm-1": 187, "symmetry": "A (∥ b)", "relative_intensity": 3, "raman_active": true, "kinetic_energy": "P 40%, Si 33%, Co 26%"}, {"frequency_cm-1": 190, "symmetry": "A (∥ b)", "relative_intensity": 0, "raman_active": true, "kinetic_energy": "Si 38%, P 35%, Co 27%"}, {"frequency_cm-1": 192, "symmetry": "B (⊥ b)", "relative_intensity": 0, "raman_active": true, "kinetic_energy": "Si 40%, P 38%, Co 22%"}, {"frequency_cm-1": 198, "symmetry": "B (⊥ b)", "relative_intensity": 0, "raman_active": true, "kinetic_energy": "P 42%, Si 39%, Co 19%"}, {"frequency_cm-1": 203, "symmetry": "B (⊥ b)", "relative_intensity": 0, "raman_active": true, "kinetic_energy": "Si 38%, P 36%, Co 27%"}, {"frequency_cm-1": 204, "symmetry": "A (∥ b)", "relative_intensity": 2, "raman_active": true, "kinetic_energy": "Si 47%, P 40%"}, {"frequency_cm-1": 208, "symmetry": "A (∥ b)", "relative_intensity": 3, "raman_active": true, "kinetic_energy": "Si 47%, P 43%"}, {"frequency_cm-1": 211, "symmetry": "A (∥ b)", "relative_intensity": 6, "raman_active": true, "kinetic_energy": "Si 39%, P 34%, Co 27%"}, {"frequency_cm-1": 216, "symmetry": "B (⊥ b)", "relative_intensity": 1, "raman_active": true, "kinetic_energy": "Si 47%, P 39%"}, {"frequency_cm-1": 229, "symmetry": "B (⊥ b)", "relative_intensity": 3, "raman_active": true, "kinetic_energy": "Si 46%, P 42%"}, {"frequency_cm-1": 233, "symmetry": "A (∥ b)", "relative_intensity": 3, "raman_active": true, "kinetic_energy": "Si 48%, P 45%"}, {"frequency_cm-1": 234, "symmetry": "B (⊥ b)", "relative_intensity": 4, "raman_active": true, "kinetic_energy": "Si 46%, P 37%, Co 17%"}, {"frequency_cm-1": 239, "symmetry": "A (∥ b)", "relative_intensity": 0, "raman_active": true, "kinetic_energy": "Si 44%, P 41%"}, {"frequency_cm-1": 239, "symmetry": "B (⊥ b)", "relative_intensity": 9, "raman_active": true, "kinetic_energy": "Si 40%, P 38%, Co 22%"}, {"frequency_cm-1": 245, "symmetry": "A (∥ b)", "relative_intensity": 2, "raman_active": true, "kinetic_energy": "Si 47%, P 37%, Co 16%"}, {"frequency_cm-1": 246, "symmetry": "B (⊥ b)", "relative_intensity": 6, "raman_active": true, "kinetic_energy": "Si 47%, P 39%"}, {"frequency_cm-1": 247, "symmetry": "A (∥ b)", "relative_intensity": 1, "raman_active": true, "kinetic_energy": "Si 48%, P 40%"}, {"frequency_cm-1": 253, "symmetry": "A (∥ b)", "relative_intensity": 0, "raman_active": true, "kinetic_energy": "Si 45%, P 42%"}, {"frequency_cm-1": 261, "symmetry": "B (⊥ b)", "relative_intensity": 3, "raman_active": true, "kinetic_energy": "Si 51%, P 40%"}, {"frequency_cm-1": 272, "symmetry": "B (⊥ b)", "relative_intensity": 18, "raman_active": true, "kinetic_energy": "Si 42%, P 36%, Co 21%"}, {"frequency_cm-1": 273, "symmetry": "A (∥ b)", "relative_intensity": 0, "raman_active": true, "kinetic_energy": "Si 46%, P 44%"}, {"frequency_cm-1": 273, "symmetry": "B (⊥ b)", "relative_intensity": 24, "raman_active": true, "kinetic_energy": "P 34%, Si 34%, Co 31%"}, {"frequency_cm-1": 278, "symmetry": "A (∥ b)", "relative_intensity": 36, "raman_active": true, "kinetic_energy": "P 38%, Si 38%, Co 25%"}, {"frequency_cm-1": 281, "symmetry": "B (⊥ b)", "relative_intensity": 0, "raman_active": true, "kinetic_energy": "Si 50%, P 47%"}, {"frequency_cm-1": 286, "symmetry": "A (∥ b)", "relative_intensity": 2, "raman_active": true, "kinetic_energy": "Co 51%, Si 28%, P 21%"}, {"frequency_cm-1": 299, "symmetry": "B (⊥ b)", "relative_intensity": 7, "raman_active": true, "kinetic_energy": "Si 40%, Co 33%, P 27%"}, {"frequency_cm-1": 300, "symmetry": "A (∥ b)", "relative_intensity": 4, "raman_active": true, "kinetic_energy": "Si 41%, P 32%, Co 27%"}, {"frequency_cm-1": 305, "symmetry": "B (⊥ b)", "relative_intensity": 28, "raman_active": true, "kinetic_energy": "Co 42%, Si 30%, P 27%"}, {"frequency_cm-1": 309, "symmetry": "A (∥ b)", "relative_intensity": 2, "raman_active": true, "kinetic_energy": "P 39%, Si 35%, Co 26%"}, {"frequency_cm-1": 315, "symmetry": "A (∥ b)", "relative_intensity": 3, "raman_active": true, "kinetic_energy": "P 44%, Si 37%, Co 19%"}, {"frequency_cm-1": 325, "symmetry": "B (⊥ b)", "relative_intensity": 22, "raman_active": true, "kinetic_energy": "P 43%, Co 32%, Si 25%"}, {"frequency_cm-1": 329, "symmetry": "A (∥ b)", "relative_intensity": 48, "raman_active": true, "kinetic_energy": "P 40%, Si 32%, Co 28%"}, {"frequency_cm-1": 337, "symmetry": "B (⊥ b)", "relative_intensity": 7, "raman_active": true, "kinetic_energy": "P 44%, Si 41%"}, {"frequency_cm-1": 339, "symmetry": "A (∥ b)", "relative_intensity": 3, "raman_active": true, "kinetic_energy": "Si 41%, P 32%, Co 27%", "motion": "stretches Co–Si and Co–P"}, {"frequency_cm-1": 342, "symmetry": "B (⊥ b)", "relative_intensity": 46, "raman_active": true, "kinetic_energy": "Co 37%, P 35%, Si 28%", "motion": "stretches Co–Si and Co–P"}, {"frequency_cm-1": 348, "symmetry": "A (∥ b)", "relative_intensity": 24, "raman_active": true, "kinetic_energy": "P 49%, Si 30%, Co 21%"}, {"frequency_cm-1": 348, "symmetry": "B (⊥ b)", "relative_intensity": 16, "raman_active": true, "kinetic_energy": "P 53%, Co 30%, Si 17%", "motion": "stretches Co–P"}, {"frequency_cm-1": 354, "symmetry": "A (∥ b)", "relative_intensity": 56, "raman_active": true, "kinetic_energy": "P 58%, Co 26%, Si 16%", "motion": "stretches Co–P"}, {"frequency_cm-1": 358, "symmetry": "B (⊥ b)", "relative_intensity": 68, "raman_active": true, "kinetic_energy": "P 51%, Co 27%, Si 22%", "motion": "stretches Co–P"}, {"frequency_cm-1": 362, "symmetry": "B (⊥ b)", "relative_intensity": 5, "raman_active": true, "kinetic_energy": "P 61%, Si 34%"}, {"frequency_cm-1": 371, "symmetry": "A (∥ b)", "relative_intensity": 2, "raman_active": true, "kinetic_energy": "P 60%, Si 25%, Co 16%"}, {"frequency_cm-1": 371, "symmetry": "B (⊥ b)", "relative_intensity": 34, "raman_active": true, "kinetic_energy": "Si 45%, P 41%", "motion": "stretches Co–Si"}, {"frequency_cm-1": 391, "symmetry": "B (⊥ b)", "relative_intensity": 5, "raman_active": true, "kinetic_energy": "P 49%, Si 49%"}, {"frequency_cm-1": 398, "symmetry": "B (⊥ b)", "relative_intensity": 16, "raman_active": true, "kinetic_energy": "Si 51%, P 46%"}, {"frequency_cm-1": 399, "symmetry": "A (∥ b)", "relative_intensity": 5, "raman_active": true, "kinetic_energy": "P 56%, Si 41%"}, {"frequency_cm-1": 406, "symmetry": "A (∥ b)", "relative_intensity": 0, "raman_active": true, "kinetic_energy": "P 50%, Si 48%"}, {"frequency_cm-1": 409, "symmetry": "B (⊥ b)", "relative_intensity": 12, "raman_active": true, "kinetic_energy": "P 49%, Si 47%"}, {"frequency_cm-1": 411, "symmetry": "A (∥ b)", "relative_intensity": 22, "raman_active": true, "kinetic_energy": "Si 45%, P 42%"}, {"frequency_cm-1": 419, "symmetry": "B (⊥ b)", "relative_intensity": 12, "raman_active": true, "kinetic_energy": "P 55%, Si 44%"}, {"frequency_cm-1": 426, "symmetry": "A (∥ b)", "relative_intensity": 0, "raman_active": true, "kinetic_energy": "P 49%, Si 49%"}, {"frequency_cm-1": 427, "symmetry": "B (⊥ b)", "relative_intensity": 2, "raman_active": true, "kinetic_energy": "P 51%, Si 46%"}, {"frequency_cm-1": 431, "symmetry": "A (∥ b)", "relative_intensity": 36, "raman_active": true, "kinetic_energy": "Si 51%, P 44%"}, {"frequency_cm-1": 437, "symmetry": "B (⊥ b)", "relative_intensity": 31, "raman_active": true, "kinetic_energy": "P 48%, Si 46%"}, {"frequency_cm-1": 437, "symmetry": "A (∥ b)", "relative_intensity": 36, "raman_active": true, "kinetic_energy": "P 49%, Si 48%"}, {"frequency_cm-1": 439, "symmetry": "A (∥ b)", "relative_intensity": 8, "raman_active": true, "kinetic_energy": "Si 50%, P 44%"}, {"frequency_cm-1": 442, "symmetry": "B (⊥ b)", "relative_intensity": 2, "raman_active": true, "kinetic_energy": "Si 54%, P 41%"}, {"frequency_cm-1": 445, "symmetry": "A (∥ b)", "relative_intensity": 31, "raman_active": true, "kinetic_energy": "Si 52%, P 46%"}, {"frequency_cm-1": 446, "symmetry": "B (⊥ b)", "relative_intensity": 30, "raman_active": true, "kinetic_energy": "Si 48%, P 48%"}, {"frequency_cm-1": 450, "symmetry": "A (∥ b)", "relative_intensity": 3, "raman_active": true, "kinetic_energy": "Si 50%, P 46%"}, {"frequency_cm-1": 456, "symmetry": "B (⊥ b)", "relative_intensity": 7, "raman_active": true, "kinetic_energy": "Si 50%, P 48%"}, {"frequency_cm-1": 459, "symmetry": "A (∥ b)", "relative_intensity": 1, "raman_active": true, "kinetic_energy": "Si 53%, P 47%"}, {"frequency_cm-1": 460, "symmetry": "B (⊥ b)", "relative_intensity": 9, "raman_active": true, "kinetic_energy": "Si 56%, P 38%"}, {"frequency_cm-1": 462, "symmetry": "A (∥ b)", "relative_intensity": 7, "raman_active": true, "kinetic_energy": "P 50%, Si 48%"}, {"frequency_cm-1": 470, "symmetry": "B (⊥ b)", "relative_intensity": 8, "raman_active": true, "kinetic_energy": "P 52%, Si 48%"}, {"frequency_cm-1": 470, "symmetry": "A (∥ b)", "relative_intensity": 13, "raman_active": true, "kinetic_energy": "Si 57%, P 40%"}, {"frequency_cm-1": 471, "symmetry": "B (⊥ b)", "relative_intensity": 100, "raman_active": true, "kinetic_energy": "Si 56%, P 43%"}, {"frequency_cm-1": 480, "symmetry": "A (∥ b)", "relative_intensity": 1, "raman_active": true, "kinetic_energy": "Si 50%, P 49%"}, {"frequency_cm-1": 485, "symmetry": "B (⊥ b)", "relative_intensity": 10, "raman_active": true, "kinetic_energy": "Si 53%, P 46%"}, {"frequency_cm-1": 488, "symmetry": "A (∥ b)", "relative_intensity": 18, "raman_active": true, "kinetic_energy": "Si 53%, P 47%"}, {"frequency_cm-1": 501, "symmetry": "B (⊥ b)", "relative_intensity": 34, "raman_active": true, "kinetic_energy": "Si 51%, P 48%"}, {"frequency_cm-1": 504, "symmetry": "A (∥ b)", "relative_intensity": 2, "raman_active": true, "kinetic_energy": "Si 55%, P 43%"}, {"frequency_cm-1": 508, "symmetry": "B (⊥ b)", "relative_intensity": 67, "raman_active": true, "kinetic_energy": "Si 56%, P 41%"}, {"frequency_cm-1": 510, "symmetry": "A (∥ b)", "relative_intensity": 2, "raman_active": true, "kinetic_energy": "Si 54%, P 45%"}, {"frequency_cm-1": 517, "symmetry": "B (⊥ b)", "relative_intensity": 26, "raman_active": true, "kinetic_energy": "Si 53%, P 46%"}]}, "structure": {"cell": {"a": 5.903, "b": 5.712, "c": 12.747, "beta": 90.1}, "sites": [["Co", "2a", 0.0078, 0, 0.3784], ["Co", "2a", 0.4811, 0.0689, 0.8852], ["Si", "2a", 0.0634, 0.5364, 0.9276], ["Si", "2a", 0.0792, 0.369, 0.4542], ["Si", "2a", 0.1734, 0.5051, 0.1805], ["Si", "2a", 0.3613, 0.9503, 0.4272], ["Si", "2a", 0.3723, 0.9707, 0.7227], ["Si", "2a", 0.473, 0.9375, 0.1717], ["P", "2a", 0.0252, 0.1264, 0.6739], ["P", "2a", 0.124, 0.1423, 0.9264], ["P", "2a", 0.1315, 0.1107, 0.2196], ["P", "2a", 0.3463, 0.5778, 0.6797], ["P", "2a", 0.4134, 0.6973, 0.9506], ["P", "2a", 0.4391, 0.5527, 0.4277]], "relaxed_in": "r²SCAN", "starting_structure": "a calculated one from the Materials Project"}, "ground_state": {"method": "r²SCAN", "program": "dft", "energy_above_hull_meV_per_atom": 0, "magnetic_order": "none"}, "notes_on_the_results": {"notes": ["The Born charges, as means over directions and each element's atoms, are −4.57 for Co, 2.08 for Si and −0.56 for P. A line's dipole needn't follow from the mean Born charges, since their principal values run from 1.17 to 3.27 for Si and from −1.97 to 0.93 for P."]}, "run_times": {"this_property": ["r²SCAN DFPT Γ-point phonons, permittivity and Born charges with their ground state (28 atoms, 40 k-points, 168-point k-mesh for the density and further k-points of its own for the field's response): 3.7 min on 16 vCPUs (AMD EPYC)."]}}